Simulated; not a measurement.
{"formula": "CaGaO(BO3)", "space_group": "Ccc2", "property": "point defect", "of": {"defect": "Mg on Ga's site"}, "method": {"name": "r²SCAN supercell at one k-point, searched from several starting structures in PBEsol, relaxed in VASP, given its energies by single points in our DFT code, corrected for its size, and set against HSE06's band edges", "program": "VASP 6.6.1 for the supercells' structures, with our DFT code for their energies, our DFT code for the band edges and the permittivity, and pydefect 0.10.1 for the correction", "known_error": "Twenty-four acceptors' levels were 0.26 eV from measured ones on average, and mostly too deep, and localised holes were up to 0.8 eV too deep; formation energies were 0.5 eV off for Schottky and Frenkel pairs, nearly all in halides, and a like calculation of neutral oxygen vacancies was 0.8 eV off. All those tests but the oxygen vacancies' had VASP's energies for the supercells, and not our DFT code's. The cells weren't relaxed again in our DFT code, which would usually change the energies only slightly. A capture's relaxation and emission peak are more sensitive to that."}, "notes": ["Charges from +1 to −1 were calculated, in a supercell of 84 atoms whose images lie 10.2 Å apart. There, at one mean-value k-point, away from Γ, VASP relaxed ten defect structures with PBEsol, and then, with r²SCAN, the best at each charge that the defect held. A relaxation stops, often at its first step in the second functional, once it is predicted to gain under 4 meV more in the first or 8 meV in the second, and that gain is counted. One that runs out of steps may have up to 50 meV left. The size correction (after Kumagai and Oba) uses a static permittivity of 5.7 to 8.0 by axis.", "The remaining notes are on the crystal's structure and ground state.", "The gap in r²SCAN is typically 20 to 30% too narrow, by our tests."], "caution": "Some of these results are doubtful; see the notes after them.", "values": {"host_band_gap_eV": 5.86, "stable_charges": [0, -1], "further_charges_may_be_stable": true, "transition_levels": [{"charges": "0/-1", "above_valence_band_eV": 2.17, "below_conduction_band_eV": 3.69, "kind": "hole localised at the defect"}], "formation_energy_with_fermi_level_at_valence_band_top_eV": {"0": 2.21, "-1": 4.38}, "formation_energy_with_fermi_level_in_mid_gap_eV": 1.45, "growth_for_these_energies": {"favours_the_defect": "most", "chemical_potentials_from_elements_at_0_K_eV": {"Mg": -5.21, "Ga": -3.57}, "in_equilibrium_with": ["the phases into which the crystal would decompose, in its place", "O₂ gas at 1000 K and 1 bar", "solid Ga₂O₃ from the Materials Project", "solid MgGa₂O₄ from OQMD"]}, "unpaired_electrons": {"0": 1, "-1": 0}, "capture_of_a_carrier": {"charge_before": 0, "captures": "electron", "zero_phonon_line_eV": 3.69, "relaxation_energy_eV": 1.24, "mean_phonon_energy_meV": 64, "huang_rhys_factor": 19.4, "classical_barrier_to_nonradiative_capture_eV": 1.21, "emission_peak_if_radiative_eV": 2.45, "emission_width_at_300_K_eV": 0.72}}, "structure": {"cell": {"a": 8.302, "b": 15.485, "c": 5.846}, "sites": [["Ca", "8d", 0.1421, 0.0909, 0], ["Ga", "8d", 0.0178, 0.2941, 0.2731], ["B", "8d", 0.24, 0.3917, 0.5401], ["O", "8d", 0.0368, 0.2288, 0.0182], ["O", "8d", 0.129, 0.0569, 0.5735], ["O", "8d", 0.1528, 0.3701, 0.7333], ["O", "8d", 0.1971, 0.3641, 0.3229]], "relaxed_in": "r²SCAN", "starting_structure": "a measured one from the Crystallography Open Database"}, "ground_state": {"method": "r²SCAN", "program": "our DFT code", "energy_above_hull_meV_per_atom": 10, "magnetic_order": "none"}, "notes_on_the_results": {"notes": ["Aligned by the mean electrostatic potential, HSE06's valence-band top lies 0.81 eV below r²SCAN's, and its conduction-band bottom 0.38 eV above r²SCAN's, whose gap is 4.66 eV with the supercell's settings. Unless it is said below, a deep level stays put while those edges move, so its depth changes by that edge's shift.", "The formation energies and levels are from single points in our DFT code with r²SCAN, at the same k-point, on the structures that VASP relaxed: the perfect cell's and the defect's at charges of +1, 0 and −1, and also as the trapped hole distorts it. The elements' energies are our DFT code's too, as the chemical potentials are. The structures, the spins, the orbitals that decide which states count and the relaxation that follows a capture are VASP's. So are r²SCAN's own gap and band edges above, and the energy by which the perfect crystal traps a carrier, which therefore compares only roughly with the energies here.", "At the level (0/−1) the hole is localised on a single O (one with 1 Ca, 1 Ga and 1 Mg neighbours). Its energy is taken from the orbital that it empties, in the distorted cell with that orbital filled, since r²SCAN would spread it out, and moves with the valence-band top from r²SCAN to HSE06. It isn't known whether the defect can turn positive, since no starting structure put a second hole into the first one's distortion.", "At a charge of −1, it has 4 O at 1.90 to 1.96 Å, where Ga had 4 O at 1.81 to 1.86 Å. At a charge of 0 the defect has the localised hole. 87% of its orbital is on one O. The O's bond to Ga, of 1.78 Å, lengthens by 0.10 Å, its bond to Mg, of 1.90 Å, lengthens by 0.08 Å, and its bond to Ca, of 2.20 Å, lengthens by 0.21 Å.", "These energies put the crystal 10 meV per atom above its competing phases of other formulas, which is within the functional's error, so it is taken as level with them, which narrows the chemical potentials' range or fixes them.", "At a charge of 0 the defect can capture an electron from the conduction-band bottom, which frees 3.69 eV. The atoms then move, by 2.4 amu^½ Å in mass-weighted distance, and give 1.24 eV to phonons, so the emission peaks at 2.45 eV. Of that relaxation, 0.40 eV is the correction for the cell's size, mostly for the ions' polarisation beyond it. The motion and its forces are only those within the cell. By the forces that set off that motion, the phonons' mean energy is 64 meV, and so the Huang–Rhys factor is 19. That makes the band 0.66 eV wide at half its height in the cold, and 0.72 eV at 300 K. The two states' parabolas cross 1.2 eV up, which is the classical barrier to capture without light. Any error in HSE06's gap passes into these energies. Stiff modes rule the phonons' mean energy, so the Huang–Rhys factor is a lower bound. In our tests in GaN, this method's emission peaks were 0.15 to 0.9 eV too low.", "These further numbers aren't settled. A state at a charge of +1 isn't counted, since this method can't put a further, loosely held hole on the same footing as the trapped first one. If it is counted, then by r²SCAN's own states, at +1, 0 and −1, without the trapped one, (+1/0) lies 0.76 eV above the valence-band top.", "By this method a hole also traps itself in the perfect crystal, by 1.03 eV, so no more than the rest of its depth binds it to the defect.", "O₂ is taken as no richer than at 1000 K and 1 bar, and all else is at 0 K. With the Fermi level less than 1.48 eV below the conduction-band bottom its energy is below zero, so it would form until it had pushed the Fermi level back.", "Only the nearest neighbours are listed, so longer bonds may be left out. HSE06 often makes so wide a gap too narrow, by a few tenths of an eV or, in the widest, by over 2 eV, so levels may lie further from one edge or both than is given, and one just inside the true gap may be missed. The edges' error also passes into the formation energies of charged states, and of those with a shallow or localised carrier."]}, "run_times": {"this_property": ["Our DFT code, r²SCAN single point, 6 runs: from 9 s (28 atoms, 24 k-points) to 82 s (84 atoms, 1 k-point, spin-polarised) on 4 vCPUs (Intel Xeon), summing to 4.0 min.", "Our DFT code, HSE06 single point with band energies (28 atoms, 24 k-points, bands at 1 k-point): 1.7 min on 16 vCPUs (AMD EPYC).", "Our DFT code, r²SCAN single point with band energies (28 atoms, 48 k-points, bands at 4 k-points): 30 s on 4 vCPUs (AMD EPYC).", "Our DFT code, r²SCAN DFPT Γ-point phonons, permittivity and Born charges with their ground state (28 atoms, 24 k-points, further k-points of its own for the field's response): 82 s on 16 vCPUs (AMD EPYC).", "pydefect, finite-size charge corrections, 17 runs: 2 to 5 s each on 4 vCPUs (AMD EPYC), summing to 49 s.", "Our DFT code, r²SCAN single point with band energies (28 atoms, 48 k-points, bands at 13 k-points): 96 s on 4 vCPUs (Intel Xeon).", "Its runs, timed or not, include those on the perfect crystal, and any on an element, but not those behind its hull of competing phases."]}}